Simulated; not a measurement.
{"formula": "NaTl3U2Te6", "space_group": "C2/m", "property": "orbital make-up of the electronic states", "method": {"name": "r²SCAN+rVV10, with Löwdin's projections of the states", "program": "our DFT code", "known_error": "In our tests on 61 crystals, our DFT code and VASP agreed within 0.05 eV on a centre and 1 point on a share nine times in ten, but another choice of orbitals often changes a share by 10 to 60% of itself, and typically moves a centre by 0.1 eV, or by 0.3 for an early metal's d and 0.7 for a metal's p."}, "notes": ["Our DFT code projects the states on free atoms' orbitals, made orthogonal by Löwdin's method, and our own script averages over energy, so counts and shares are approximate.", "A shell's centre is the mean energy of the middle 80% of its filled states, over all its element's atoms, and its marks are the means around their 10% and 90% points. Its count includes its share of the bonds, so a formally empty shell has one too.", "Energies are from the Fermi level, and states are counted down to −12 eV, or −17 for Tl 6s, Tl 6p, U 6d, Te 5s and Te 5p. A shell may have gaps between its marks, so its centre is a mean and needn't be a level. Weight in a distant band can pull a mark far out, and the centre too.", "In reality the 5f states of U are much changed by spin–orbit coupling and by correlation, which are left out, so their figures are only a rough guide.", "Densities of states are of both spins, and are converged to about 5%, except beside narrow peaks and in dips. Those at the Fermi level are averaged over about 0.1 eV, so beside a steep edge they take in its tail.", "The rest of the states lies in shells that aren't named, such as most elements' outer s, or in no orbital, as between the atoms. Most metals' empty p shells aren't projected on, so their neighbours' counts and shares take in part of that weight.", "The d shell of U is wide enough to take in part of the neighbours' states, so its weight in the filled states and at the Fermi level can be too high.", "These states are calculated without spin–orbit coupling, which would split Te 5p and Tl 6p.", "The remaining notes are on the crystal's structure and ground state.", "A partly filled 5f shell has several states in r²SCAN, and a calculation can end in one that is up to 0.1 eV per atom above the lowest, with another gap and another ranking of the magnetic orders. In our tests, r²SCAN's volumes for metals with moments on uranium ran from 4% too small to 7% too large.", "DFT can miss strong correlation in the 5f bands of uranium, so the real states at the Fermi level may be quite different.", "r²SCAN+rVV10 can give a metal moments that are too large, or that the real one lacks, and can choose the wrong order."], "caution": "The crystal's structure or ground state is in some doubt; see the notes after the results.", "structure": {"cell": {"a": 7.741, "b": 13.341, "c": 8.464, "beta": 107.35}, "sites": [["Na", "2a", 0, 0, 0], ["Tl", "2d", 0, 0.5, 0.5], ["Tl", "4h", 0, 0.1587, 0.5], ["U", "4g", 0, 0.3321, 0], ["Te", "4i", 0.2804, 0, 0.7886], ["Te", "8j", 0.2492, 0.3231, 0.7776]], "relaxed_in": "r²SCAN+rVV10", "starting_structure": "a calculated one from the Alexandria database"}, "values": {"filled_shells": {"Tl 6s": {"electrons_per_atom": 1.9, "centre_eV": -4.94, "lower_mark_eV": -6.1, "upper_mark_eV": -1.2}, "Tl 6p": {"electrons_per_atom": 1.1, "centre_eV": null, "lower_mark_eV": null, "upper_mark_eV": -1.5}, "U 6d": {"electrons_per_atom": 2.5, "centre_eV": null, "lower_mark_eV": null, "upper_mark_eV": -1.3}, "U 5f": {"electrons_per_atom": 2.9, "centre_eV": -0.77, "lower_mark_eV": -1.9, "upper_mark_eV": -0.2}, "Te 5s": {"electrons_per_atom": 1.7, "centre_eV": -10.66, "lower_mark_eV": -11.4, "upper_mark_eV": -9.2}, "Te 5p": {"electrons_per_atom": 4.4, "centre_eV": -2.15, "lower_mark_eV": -3.9, "upper_mark_eV": -1.1}}, "states_at_the_fermi_level_per_eV_per_atom": 0.18, "mean_states_per_eV_per_atom_in_ranges_from_the_fermi_level": {"−1.5 to 0 eV": 0.76, "−0.3 to 0 eV": 0.35, "0 to 0.3 eV": 0.2, "0 to 1.5 eV": 0.55}, "shares_at_the_fermi_level_percent": {"U 5f": 76, "Te 5p": 14, "U 6d": 6, "Tl 6p": 2, "Te 5s": 1, "the rest": 1}, "states_at_the_fermi_level_per_eV_per_atom_of_its_element": {"Tl 6s": 0.003, "Tl 6p": 0.013, "U 6d": 0.064, "U 5f": 0.83, "Te 5s": 0.003, "Te 5p": 0.049}}, "ground_state": {"method": "r²SCAN+rVV10", "program": "our DFT code", "energy_above_hull_meV_per_atom": 0, "magnetic_order": "ferromagnetic", "kind_of_order_is_decided_in_this_method": false}, "notes_on_the_results": {"notes": ["Part of Tl 6p lies far down, among the s bands, which pull its lower mark down to −10.7 eV, and can pull its centre too, which comes out at −3.96 eV, so neither is given as a value.", "Part of U 6d lies far down, among the s bands, which pull its lower mark down to −10.4 eV, and can pull its centre too, which comes out at −3.30 eV, so neither is given as a value.", "Within 1.5 eV of the Fermi level the density of states, per eV and atom and averaged over about 0.1 eV, is highest (1.84) at the upper end of that range. Within 1.5 eV of the Fermi level it is lowest (0.18) at +0.25 eV.", "The remaining notes are on the crystal's structure and ground state.", "The ground state's moments on uranium are the spins alone, without the orbital moments that spin–orbit coupling brings. The real moments on uranium, and their order, may be quite different, and in many such metals they vanish.", "The magnetic order is undecided, since an order that lay near or below parallel spins in rougher runs has no final run on this structure.", "The gap depends on the magnetic order: on the k-points of the final runs in r²SCAN+rVV10, an order with opposed spins at +6.1 meV per U has a gap of about 0.4 eV, where the given order has none.", "The ground state's bands, in r²SCAN+rVV10, touch or overlap only slightly, and that functional can close a real gap."]}, "run_times": {"this_property": ["Our DFT code, r²SCAN+rVV10 single point with density of states, with its SCF unconverged (24 atoms, 75 k-points, 360-point k-mesh for the density of states, spin-polarised): 11 min on 16 vCPUs (AMD EPYC).", "Our DFT code, r²SCAN+rVV10 single point with density of states (24 atoms, 75 k-points, 360-point k-mesh for the density of states, spin-polarised): 35 min on 32 vCPUs (Intel Xeon).", "Together these used 21 vCPU-hours."]}}